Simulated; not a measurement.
{"formula": "Pd(NH3)4Cl2·4NH3", "space_group": "P2_1/c", "property": "orbital make-up of the electronic states", "method": {"name": "r²SCAN+rVV10, with Löwdin's projections of the states", "program": "our DFT code", "known_error": "In our tests on 61 crystals, our DFT code and VASP agreed within 0.05 eV on a centre and 1 point on a share nine times in ten, but another choice of orbitals often changes a share by 10 to 60% of itself, and typically moves a centre by 0.1 eV, or by 0.3 for an early metal's d and 0.7 for a metal's p."}, "notes": ["Our DFT code projects the states on free atoms' orbitals, made orthogonal by Löwdin's method, and our own script averages over energy, so counts and shares are approximate.", "A shell's centre is the mean energy of the middle 80% of its filled states, over all its element's atoms, and its marks are the means around their 10% and 90% points. Its count includes its share of the bonds, so a formally empty shell has one too.", "What a shell has below the lowest energy that is counted, as in the 2s bands of N, O and F, is left out, so its count can be short.", "Energies are from the valence-band top, and states are counted down to −12 eV. A shell may have gaps between its marks, so its centre is a mean and needn't be a level. Weight in a distant band can pull a mark far out, and the centre too.", "The shares of the highest filled and the lowest empty state are means over any states that are degenerate with them. Those within 0.3 eV can differ, since a flatter band nearby can outweigh that state.", "The rest of the states lies in shells that aren't named, such as most elements' outer s, or in no orbital, as between the atoms. Most metals' empty p shells aren't projected on, so their neighbours' counts and shares take in part of that weight.", "The remaining notes are on the crystal's structure and ground state.", "In a crystal of molecules, the gap in r²SCAN+rVV10 was typically 35 to 45% narrower than by G₀W₀ in our tests."], "structure": {"cell": {"a": 7.618, "b": 10.022, "c": 10.541, "beta": 127}, "sites": [["Pd", "2a", 0, 0, 0], ["N", "4e", 0.1, 0.1629, 0.9402], ["N", "4e", 0.1813, 0.5769, 0.9589], ["N", "4e", 0.2612, 0.0209, 0.2343], ["N", "4e", 0.2895, 0.6795, 0.3062], ["H", "4e", 0.0229, 0.6088, 0.8977], ["H", "4e", 0.0321, 0.7181, 0.6516], ["H", "4e", 0.1924, 0.2254, 0.0355], ["H", "4e", 0.1945, 0.1363, 0.9053], ["H", "4e", 0.2036, 0.5042, 0.0346], ["H", "4e", 0.233, 0.517, 0.8123], ["H", "4e", 0.2779, 0.6549, 0.0273], ["H", "4e", 0.29, 0.5815, 0.281], ["H", "4e", 0.3047, 0.119, 0.2625], ["H", "4e", 0.3568, 0.6814, 0.4239], ["H", "4e", 0.3905, 0.5292, 0.7506], ["H", "4e", 0.3998, 0.7253, 0.2959], ["Cl", "4e", 0.38, 0.343, 0.2768]], "relaxed_in": "r²SCAN+rVV10", "starting_structure": "a measured one from the Crystallography Open Database"}, "values": {"filled_shells": {"Pd 4d": {"electrons_per_atom": 8.7, "centre_eV": -1.0, "lower_mark_eV": -4.9, "upper_mark_eV": 0.0}, "N 2p": {"electrons_per_atom": 4.3, "centre_eV": -4.85, "lower_mark_eV": -7.0, "upper_mark_eV": -1.0}, "H 1s": {"electrons_per_atom": 0.5, "centre_eV": -6.27, "lower_mark_eV": -7.1, "upper_mark_eV": -4.6}, "Cl 3p": {"electrons_per_atom": 5.7, "centre_eV": -1.44, "lower_mark_eV": -2.1, "upper_mark_eV": -0.9}}, "shares_within_0.3_eV_of_the_valence_band_top_percent": {"Pd 4d": 76, "N 2p": 8, "Cl 3p": 3, "the rest": 13}, "shares_within_0.3_eV_of_the_conduction_band_bottom_percent": {"Pd 4d": 47, "N 2p": 36, "H 1s": 2, "the rest": 15}, "shares_of_the_highest_filled_state_percent": {"Pd 4d": 74, "N 2p": 8, "Cl 3p": 5, "the rest": 12}, "shares_of_the_lowest_empty_state_percent": {"Pd 4d": 46, "N 2p": 35, "H 1s": 2, "the rest": 16}}, "ground_state": {"method": "r²SCAN+rVV10", "program": "our DFT code", "energy_above_hull_meV_per_atom": 0, "magnetic_order": "none"}, "run_times": {"this_property": ["Our DFT code, r²SCAN+rVV10 single point with density of states (70 atoms, 36 k-points, 336-point k-mesh for the density of states): 1.7 min on 16 vCPUs (AMD EPYC)."]}}